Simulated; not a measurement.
{"formula": "Ba2HgSn", "space_group": "Fm-3m", "property": "effective masses", "method": {"name": "r²SCAN without spin–orbit coupling or phonons, as the bare bands' conductivity masses, averaged over each edge's carriers at 300 K", "program": "The DFT code and BoltzTraP2 26.3.1", "known_error": "In our tests on two lead chalcogenides, of whose gaps spin–orbit coupling takes much, masses without it were about four times the measured ones or more."}, "notes": ["The distance to the next band is the least at one k-point, among the states within 0.1 eV of the edge.", "Coordinates of k are in the reciprocal axes of the conventional cell.", "The remaining notes are on the crystal's structure and ground state.", "With spin–orbit coupling a gap in r²SCAN is usually too narrow, so it needn't be nearer the real one than the gap without."], "caution": "Some of these results are doubtful; see the notes after them.", "values": {"electron_mass_mₑ": 0.15, "electron_density_of_states_mass_mₑ": 0.87, "effective_density_of_conduction_states_at_300_K_per_cm3": 2e+19, "conduction_bottom_at": "near k = (0.42, 0, 0)", "distance_to_the_next_conduction_band_eV": 0.72, "hole_mass_mₑ": 0.14, "hole_density_of_states_mass_mₑ": 0.88, "effective_density_of_valence_states_at_300_K_per_cm3": 2.1e+19, "valence_top_at": "near k = (0.39, 0.39, 0.39)", "distance_to_the_next_valence_band_eV": 0.52}, "structure": {"cell": {"a": 8.446}, "sites": [["Ba", "8c", 0.25, 0.25, 0.25], ["Hg", "4a", 0, 0, 0], ["Sn", "4b", 0.5, 0.5, 0.5]], "relaxed_in": "r²SCAN", "starting_structure": "a calculated one from the Open Quantum Materials Database"}, "ground_state": {"method": "r²SCAN", "program": "dft", "energy_above_hull_meV_per_atom": 0, "magnetic_order": "none"}, "notes_on_the_results": {"notes": ["Spin–orbit coupling, which is left out, takes much of HSE06's least direct gap, so the real masses may be far from these, and even several times lighter.", "Spin–orbit coupling may invert these bands, which would make these masses false.", "The remaining notes are on the crystal's structure and ground state.", "In r²SCAN, a gap as narrow as this crystal's is often half the real one, or less."]}, "run_times": {"this_property": ["r²SCAN single point with band energies, 7 runs (4 atoms, 6×6×6 k-mesh): from 4 s (bands at 1 k-point) to 13 s (bands at 320 k-points) on 4 vCPUs (Intel Xeon), summing to 68 s.", "BoltzTraP2, band interpolation and Boltzmann transport (4 atoms, 4 bands, 583 irreducible k-points): 15 s on 4 vCPUs (AMD EPYC).", "Together these used 5.5 vCPU-minutes."]}}